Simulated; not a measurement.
{"formula": "LaCuHf2N4", "space_group": "Cmcm", "property": "self-trapping of a carrier as a small polaron", "of": {"carrier": "electron"}, "method": {"name": "r²SCAN supercell at one k-point, searched from several distortions in PBEsol, with the carrier's self-interaction avoided by taking its energy from an orbital of the distorted, neutral cell and its forces from a run with a twentieth of it", "program": "VASP 6.6.1, with our DFT code for the permittivities", "known_error": "In 34 cases in oxides and halides, of which only three were free holes, it agreed with measurement on whether a carrier traps itself."}, "notes": ["A starting distortion around a single atom was calculated for Hf and La, and for no other element.", "Only a few of the crystal's bonds and sites were distorted, so a trap elsewhere isn't ruled out.", "The values leave out spin–orbit coupling."], "caution": "The crystal's structure or ground state is in some doubt; see the notes after the results.", "values": {"trapping_energy_eV": 0.0}, "structure": {"cell": {"a": 3.302, "b": 10.955, "c": 11.208}, "sites": [["La", "4c", 0, 0.1028, 0.25], ["Cu", "4c", 0, 0.8375, 0.25], ["Hf", "8f", 0, 0.3657, 0.0556], ["N", "4a", 0, 0, 0], ["N", "4c", 0, 0.4417, 0.25], ["N", "8f", 0, 0.2634, 0.6051]], "relaxed_in": "r²SCAN", "starting_structure": "a calculated one from the Alexandria database"}, "ground_state": {"method": "r²SCAN", "program": "our DFT code", "energy_above_hull_meV_per_atom": 38, "magnetic_order": "none"}, "notes_on_the_results": {"notes": ["The supercell has 80 atoms, and its images lie 9.9 Å apart. In that cell, at one mean-value k-point, away from Γ, VASP relaxed three starting distortions with PBEsol, in which none bound the electron, and then the likeliest of them with r²SCAN. In r²SCAN, at that k-point, the undistorted cell's lowest empty orbital is 50% on Hf, 18% on Cu, 16% on N and 15% on La, counting only what lies within spheres about the atoms, which would miss much of it if it is s-like.", "No self-trapped electron was found. From the likeliest starting structure it spread too far to count as localised in both functionals, even when the forces that it exerts on the atoms were artificially increased. So the trapping energy is given as 0. A large polaron, wider than the cell, isn't ruled out.", "The remaining notes are on the crystal's structure and ground state.", "In r²SCAN, a gap as narrow as this crystal's is often half the real one, or less."]}, "run_times": {"this_property": ["Our DFT code, r²SCAN single point (16 atoms, 48 k-points): 12 s on 4 vCPUs (AMD EPYC).", "Our DFT code, r²SCAN DFPT permittivity and Born charges with their ground state (16 atoms, 40 k-points): 3.6 min on 16 vCPUs (AMD EPYC).", "Our DFT code, r²SCAN DFPT Γ-point phonons with their ground state (16 atoms, 40 k-points): 23 min on 16 vCPUs (AMD EPYC)."]}}